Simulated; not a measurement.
{"formula": "Ho2CuB8O16", "space_group": "Pbam", "property": "relaxed structure and formation energy", "method": {"name": "r²SCAN", "program": "our DFT code", "known_error": "On compounds of trivalent lanthanides with 4f in the core in our tests, it missed measured volumes by 1.5% and five formation enthalpies by 0.1 eV per atom on average. Its competing phases and elements may have used any of our builds. Put on one zero, their energies agreed within 0.13 meV per atom in nine of ten, but about one magnetic run in fifty ended in another state."}, "notes": ["A learned potential took the relaxation's first steps, and DFT finished it. No distortion of lower symmetry was looked for, except any that an order of spins or orbitals brings, so the crystal may be unstable against one.", "The hull is built from a list of measured and predicted phases of these elements, in the same method. Most of those were relaxed by a learned potential and then loosely by DFT, which in a few left the potential's cell as it was.", "A label such as B1 counts that element's sites, in the structure's order.", "Our list of phases has no other structure of this formula, so none was compared.", "Ho is calculated as trivalent, with its 4f electrons held in the core, so their moment and levels are left out. Its PAW file is pslibrary's, regenerated with an added f projector that was set by agreement with VASP.", "Holding 4f in the core leaves false steps in formation energy from one lanthanide to the next. In our tests against measurement, and relative to La₂O₃, the sesquioxides in plain r²SCAN are bound too weakly by 0.4 eV for each Pr, 0.25 for Nd and 0.1 for Sm, and too strongly by up to 0.1 for Tb to Er and 0.2 for Tm. Gd's and Lu's, with 4f in the valence, are 0.15 and 0.2 too weak on that scale. The steps are smaller in alloys. The energy above the hull mostly cancels these steps. A frozen 4f shell overstates the lanthanides' contraction. In our r²SCAN tests against measured cells, insulators' volumes were typically 2% too large with Pr or Nd and 1 to 2% too small with Dy to Tm, against 0.5% too large with Y, La or Lu.", "r²SCAN can choose the wrong magnetic order, or give one to a crystal that really has none."], "caution": "Some of these results are doubtful; see the notes after them.", "values": {"formation_energy_eV_per_atom": -2.749, "energy_above_hull_meV_per_atom": 23, "band_gap_eV": 1.81, "gap_is_direct": false, "least_direct_gap_eV": 1.83, "density_g_per_cm3": 4.65, "volume_Å3_per_atom": 9.73, "magnetic_order_without_4f_moments": "ferromagnetic", "kind_of_order_is_decided_in_this_method": false, "net_moment_without_4f_moments_μB_per_formula_unit": 1.0, "dimensions_of_bonding": 3, "is_polar": false, "nearest_neighbours_Å": {"B–O": 1.34, "Cu–O": 1.97, "Ho–O": 2.27}, "neighbours": {"Ho": "8 O at 2.27 to 2.43 Å", "Cu": "6 O (4 at 1.97 and 2 at 2.40 Å) [CuO₆ octahedron, uneven bonds, angles 83 to 97°]", "B1": "4 O (2 at 1.46 and 2 at 1.47 Å)", "B2 and B3": "3 O at 1.34 to 1.39 Å", "O1": "2 B at 1.38 Å (129° apart) and 1 Cu at 2.40 Å", "O2": "1 B at 1.34 Å and 2 Ho at 2.34 Å", "O3": "1 B at 1.34 Å, 1 Cu at 1.97 Å (B–O–Cu 126°) and 1 Ho at 2.27 Å", "O4 and O5": "2 B at 1.39 to 1.47 Å (130 to 131° apart) and 1 Ho at 2.40 to 2.43 Å"}, "shortest_distances_of_other_pairs_Å": {"Ho–Cu": 3.24, "Ho–Ho": 3.71}, "lowest_mixture_of_other_formulas": [{"formula": "HoB3O6", "space_group": "Pnma", "share_of_atoms": 0.741, "formation_energy_eV_per_atom": -3.01, "structure_is_from": "the Materials Project"}, {"formula": "CuB2O4", "space_group": "I-42d", "share_of_atoms": 0.259, "formation_energy_eV_per_atom": -2.092, "structure_is_from": "the Materials Project"}], "energy_above_that_mixture_meV_per_atom": 23}, "measured": ["Measured at an unlisted temperature: a = 6.166 Å, b = 8.407 Å and c = 10.220 Å (Zeitschrift für Naturforschung B 53, 1, 1998; COD 7209496). The relaxed volume is 0.8% smaller. In the measured cell, the relaxed fractional coordinates put every atom within 0.04 Å of its measured place.", "Measured: volume 9.81 Å³/atom (diffraction)."], "structure": {"cell": {"a": 6.119, "b": 8.433, "c": 10.179}, "sites": [["Ho", "4e", 0, 0, 0.318], ["Cu", "2a", 0, 0, 0], ["B", "4f", 0, 0.5, 0.3062], ["B", "4h", 0.1161, 0.3166, 0.5], ["B", "8i", 0.1192, 0.6934, 0.1228], ["O", "4g", 0.1489, 0.6261, 0], ["O", "4h", 0.0659, 0.1617, 0.5], ["O", "8i", 0.0645, 0.8458, 0.1398], ["O", "8i", 0.1496, 0.4004, 0.3839], ["O", "8i", 0.154, 0.5946, 0.2299]], "relaxed_in": "r²SCAN", "before_relaxation": {"source": "a measured one from the Crystallography Open Database", "space_group": "Pbam", "cell": {"a": 6.166, "b": 8.407, "c": 10.22}, "sites": [["Ho", "4e", 0, 0, 0.3179], ["Cu", "2a", 0, 0, 0], ["B", "4f", 0, 0.5, 0.3086], ["B", "4h", 0.1128, 0.3183, 0.5], ["B", "8i", 0.12, 0.6923, 0.121], ["O", "4g", 0.1519, 0.6239, 0], ["O", "4h", 0.0603, 0.1639, 0.5], ["O", "8i", 0.0642, 0.844, 0.1398], ["O", "8i", 0.147, 0.4011, 0.3834], ["O", "8i", 0.1536, 0.5944, 0.2295]]}}, "notes_on_the_results": {"notes": ["Through its 8 O, Ho shares edges with 1 Ho, 1 Cu and 2 B, and corners with 8 B. Through its 6 O, Cu shares edges with 2 Ho, and corners with 8 B. Through its 4 O, B1 shares edges with 2 Ho, and corners with 4 B (B–O–B 130 to 131°). Through its 3 O, B2 shares corners with 4 Ho and 2 B (B–O–B 131°). Through its 3 O, B3 shares corners with 2 Ho, 2 Cu and 2 B (B–O–B 129 to 130°).", "The formation energy is relative to hcp Ho (taken without spin, though weak 5d moments would lower that metal by about 20 meV per atom in r²SCAN with 4f frozen), fcc Cu, α-rhombohedral B and O₂ molecules.", "The relaxed crystal is itself among the listed phases, one from the Materials Project, and the Materials Project or the COD lists a sample in its space group.", "The magnetic order is undecided, since the lowest states are too close to rank with confidence.", "The gap depends on the order: in r²SCAN and on the same k-points, another state, with opposed spins and no net moment, has a gap that is 0.09 eV wider.", "The band gap is indirect, from the zone-boundary point k = (0, 0, 0.5) to the zone-boundary point k = (0, 0.5, 0.5). Both edges of the gap belong to the minority spin. The least direct gap within one spin lies at the zone-boundary point k = (0, 0, 0.5). Here k is in the reciprocal axes of the conventional cell.", "Without a U, the gap in r²SCAN of a compound with moments on an open d shell can be several times too narrow."]}, "run_times": {"relaxation_and_ground_state": ["The learned potential PET-OMat, first guess at the structure, which DFT may not use (54 atoms): 14 s on 4 vCPUs (AMD EPYC).", "Our DFT code, r²SCAN single point, 13 runs (spin-polarised): from 10 s (54 atoms, 18 k-points, light settings) to 52 s (54 atoms, 72 k-points) on 16 vCPUs (AMD EPYC), summing to 5.2 min.", "Our DFT code, r²SCAN single point, 2 runs (54 atoms, 12 k-points, light settings): 11 s and 20 s (spin-polarised) on 4 vCPUs (AMD EPYC).", "Our DFT code, r²SCAN relaxation (54 atoms, 24 k-points, spin-polarised, 6 steps): 29 s on 16 vCPUs (AMD EPYC).", "Our DFT code, r²SCAN single point with band energies, 2 runs (54 atoms, 72 k-points, spin-polarised): 41 s (bands at 21 k-points) and 85 s (bands at 47 k-points) on 16 vCPUs (AMD EPYC).", "Together these used 2.1 vCPU-hours."]}}